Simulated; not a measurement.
{"formula": "AuBS2", "space_group": "C2/c", "property": "dielectric response", "method": {"name": "r²SCAN perturbation theory for the field, and r²SCAN+rVV10 finite displacements for the vibrations, at 0 K", "program": "dft", "known_error": "In our tests against measurements, in r²SCAN, electronic permittivities over 5, in transition metals' compounds, were typically 16% too high (12 crystals), and static ones under 20 in those compounds were 13% off (10, mostly measured at room temperature)."}, "notes": ["The indices and the reflectance, at normal incidence, hold well below the gap and above the vibrations, and the polarisability is by Clausius and Mossotti's relation. A single permittivity is a mean over directions, and the single index and the reflectance follow from the mean electronic permittivity. The principal indices are listed lowest first, and the birefringence is their spread.", "Tensors have x along a and y in the plane of a and b, and a Born tensor is that of the atom at its site's listed position, with a row for each direction of the field.", "The listed frequencies are harmonic, at Γ and transverse, with each degenerate set given once. Stability away from Γ wasn't calculated.", "The values leave out spin–orbit coupling.", "The remaining notes are on the crystal's structure and ground state.", "The gap in r²SCAN+rVV10 is typically 20 to 30% too narrow, by our tests."], "values": {"static_permittivity": 6.22, "electronic_permittivity": 5.73, "ionic_permittivity": 0.5, "refractive_index": 2.39, "principal_refractive_indices": [2.037, 2.459, 2.642], "birefringence": 0.605, "reflectance_below_the_gap": 0.169, "electronic_polarisability_Å3_per_formula_unit": 12.1, "static_permittivity_tensor": [[7.38, 0, 0.05], [0, 4.27, 0], [0.05, 0, 7.02]], "electronic_permittivity_tensor": [[6.9, 0, 0.26], [0, 4.15, 0], [0.26, 0, 6.13]], "born_charges_e": [{"site": "Au", "mean": 0.51, "tensor": [[0.56, 0, 0.05], [0, 0.29, 0], [0.21, 0, 0.67]]}, {"site": "B", "mean": 1.28, "tensor": [[1.29, 0, -0.42], [0, 0.4, 0], [-0.64, 0, 2.15]]}, {"site": "S", "mean": -0.9, "tensor": [[-0.93, 0.65, 0.18], [0.13, -0.35, 0.02], [0.21, 0.13, -1.41]]}], "infrared_active_frequencies_cm-1": [94, 109, 227, 299, 365, 389, 675, 698, 714], "permittivity_that_each_adds": [0.03, 0.04, 0.06, 0.01, 0.0, 0.0, 0.24, 0.11, 0.01], "other_optical_frequencies_cm-1": [60, 62, 84, 217, 233, 291, 332, 416, 465, 562, 651, 809], "highest_polar_longitudinal_frequency_cm-1": 730}, "structure": {"cell": {"a": 7.129, "b": 9.767, "c": 5.203, "beta": 113.86}, "sites": [["Au", "4e", 0, 0.0742, 0.25], ["B", "4e", 0, 0.4957, 0.25], ["S", "8f", 0.1489, 0.3944, 0.5882]], "relaxed_in": "r²SCAN+rVV10", "starting_structure": "a calculated one from the Alexandria database"}, "ground_state": {"method": "r²SCAN+rVV10", "program": "dft", "energy_above_hull_meV_per_atom": 74, "magnetic_order": "none"}, "notes_on_the_results": {"notes": ["Light that passes straight through the layers has indices of 2.459 and 2.642, which differ by 0.183.", "For a field straight across the layers the static permittivity is 4.27. Of the 0.50 that the ions add to the mean permittivity, 0.24 comes from the vibration at 675 cm⁻¹ (kinetic energy 83% B and 17% S), 0.11 from that at 698 cm⁻¹ (82% B and 18% S) and 0.06 from that at 227 cm⁻¹ (89% S). The polar vibrations' mean frequency, weighted by what each adds and taken over inverse squares, is 239 cm⁻¹.", "The lowest optical vibration's kinetic energy is 99% Au, and the highest one's 94% B.", "The structure's symmetry forbids piezoelectricity."]}, "run_times": {"this_property": ["r²SCAN+rVV10 finite-difference Γ-point phonons with their ground state (8 atoms, 96 k-points): 42 s on 16 vCPUs (AMD EPYC).", "r²SCAN DFPT permittivity and Born charges with their ground state (8 atoms, 96 k-points, further k-points of its own for the field's response): 22 s on 16 vCPUs (AMD EPYC).", "Together these used 17 vCPU-minutes."]}}